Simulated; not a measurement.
{"formula": "Tl2Bi8S13", "space_group": "C2/m", "property": "relaxed structure and formation energy", "method": {"name": "r²SCAN+rVV10", "program": "dft"}, "notes": ["A learned potential took the relaxation's first steps, and DFT finished it. No distortion of lower symmetry was looked for, except any that an order of spins or orbitals brings, so the crystal may be unstable against one.", "The values with spin–orbit coupling rest on a further run, with no atom moved. All the others leave it out. In our tests on four compounds of Pb, formation energies lay 0.12 eV per atom below measured enthalpies on average without the coupling, and 0.03 below with it.", "The hull is built from a list of measured and predicted phases of these elements, in the same method. Most of those were relaxed by a learned potential and then loosely by DFT, which in a few left the potential's cell as it was.", "Without spin–orbit coupling, which lowers free atoms of Tl, Pb, Bi and Po, the cohesive energy is too high.", "A label such as Bi1 counts that element's sites, in the structure's order.", "The formation energy is relative to hcp Tl, rhombohedral Bi and orthorhombic S₈.", "Our list of phases has no other structure of this formula, so none was compared.", "Its two gaps alone don't show whether spin–orbit coupling has inverted the bands.", "Without spin–orbit coupling, the gap in r²SCAN+rVV10 of a compound of Pb, Bi or Po can be far wider than the real one, as it is in PbTe and Bi₂Te₃.", "With spin–orbit coupling a gap in r²SCAN+rVV10 is usually too narrow, unless the bands are inverted, so it needn't be nearer the real one than the gap without."], "structure": {"cell": {"a": 26.193, "b": 4.009, "c": 11.714, "beta": 92.02}, "sites": [["Tl", "4i", 0.4094, 0, 0.4535], ["Bi", "4i", 0.0766, 0, 0.2035], ["Bi", "4i", 0.1883, 0, 0.9522], ["Bi", "4i", 0.2792, 0, 0.6368], ["Bi", "4i", 0.4424, 0, 0.1254], ["S", "2a", 0, 0, 0], ["S", "4i", 0.1098, 0, 0.7709], ["S", "4i", 0.143, 0, 0.3783], ["S", "4i", 0.2541, 0, 0.1409], ["S", "4i", 0.2914, 0, 0.4172], ["S", "4i", 0.3698, 0, 0.9325], ["S", "4i", 0.4798, 0, 0.7033]], "relaxed_in": "r²SCAN+rVV10", "before_relaxation": {"source": "a guess, made by putting other elements into another crystal's structure, and relaxing or resizing it with learned potentials", "space_group": "C2/m", "cell": {"a": 26.458, "b": 4.056, "c": 11.809, "beta": 92.34}, "sites": [["Tl", "4i", 0.4083, 0, 0.4511], ["Bi", "4i", 0.077, 0, 0.2037], ["Bi", "4i", 0.1883, 0, 0.9538], ["Bi", "4i", 0.28, 0, 0.6348], ["Bi", "4i", 0.4428, 0, 0.1233], ["S", "2a", 0, 0, 0], ["S", "4i", 0.108, 0, 0.7742], ["S", "4i", 0.1434, 0, 0.378], ["S", "4i", 0.2552, 0, 0.1389], ["S", "4i", 0.2905, 0, 0.4174], ["S", "4i", 0.3705, 0, 0.9345], ["S", "4i", 0.4778, 0, 0.705]]}}, "values": {"formation_energy_eV_per_atom": -0.467, "energy_above_hull_meV_per_atom": 3, "cohesive_energy_eV_per_atom": 3.3, "band_gap_eV": 1.17, "gap_is_direct": false, "least_direct_gap_eV": 1.22, "density_g_per_cm3": 6.75, "volume_Å3_per_atom": 26.72, "magnetic_order": "none", "formation_energy_with_spin_orbit_eV_per_atom": -0.342, "band_gap_with_spin_orbit_eV": 0.64, "least_direct_gap_with_spin_orbit_eV": 0.71, "dimensions_of_bonding": 3, "is_polar": false, "nearest_neighbours_Å": {"Bi–S": 2.6, "Tl–S": 3.1}, "neighbours": {"Tl": "7 S at 3.10 to 3.49 Å", "Bi1, Bi2 and Bi4": "6 S at 2.64 to 3.06 Å [BiS₆ octahedron, uneven bonds, angles 84 to 96°]", "Bi3": "7 S (5 at 2.60 to 2.87 and 2 at 3.42 Å)", "S1": "6 Bi (4 at 2.93 and 2 at 3.06 Å)", "S2 and S3": "3 Bi at 2.64 to 2.90 Å and 2 Tl at 3.16 to 3.33 Å", "S4": "5 Bi (1 at 2.75, 2 at 2.76 and 2 at 3.42 Å)", "S5": "3 Bi (1 at 2.60 and 2 at 2.79 Å) and 1 Tl at 3.10 Å", "S6": "5 Bi (2 at 2.88, 1 at 2.90 and 2 at 2.95 Å)", "S7": "3 Bi (2 at 2.74 and 1 at 2.81 Å) and 2 Tl at 3.40 and 3.49 Å"}, "shortest_distances_of_other_pairs_Å": {"Bi–Bi": 3.93, "Tl–Bi": 3.97}, "lowest_mixture_of_other_formulas": [{"formula": "Bi2S3", "space_group": "Pnma", "share_of_atoms": 0.652, "formation_energy_eV_per_atom": -0.454, "structure_is_from": "the Materials Project"}, {"formula": "TlBiS2", "space_group": "R-3m", "share_of_atoms": 0.348, "formation_energy_eV_per_atom": -0.502, "structure_is_from": "the Materials Project"}], "energy_above_that_mixture_meV_per_atom": 3}, "notes_on_the_results": {"notes": ["Through its 7 S, Tl shares faces with 2 Bi, edges with 3 Tl and 2 Bi, and corners with 11 Bi. Through its 6 to 7 S, each Bi shares faces with 0 to 1 Tl and 0 to 2 Bi, edges with 0 to 2 Tl and 3 to 9 Bi, and corners with 2 to 4 Tl and 2 to 6 Bi.", "The relaxed crystal is itself among the listed phases, one built by analogy with a form of K₂Bi₈Se₁₃.", "No moments survive from a start with parallel spins.", "The band gap is indirect, from a point near k = (0.5, 0, 0.25) to the zone-boundary point k = (1, 0, 0). At their nearest, the two edges' k-points lie 0.18 Å⁻¹ apart. The least direct gap lies at a point near k = (0.96, 0, 0.13). Here k is in the reciprocal axes of the conventional cell."], "on_the_method": {"known_error": "On compounds with a large volume per atom in our tests, it missed measured formation enthalpies by 0.06 eV per atom and volumes by 1.7% on average. Its competing phases and elements may have used any of our builds. Put on one zero, their energies agreed within 0.13 meV per atom in nine of ten, but about one magnetic run in fifty ended in another state."}}, "run_times": {"relaxation_and_ground_state": ["The learned potential PET-MAD, first guess at the structure, which DFT may not use (23 atoms): 13 s on 4 vCPUs (AMD EPYC).", "r²SCAN+rVV10 single point (23 atoms, 20 k-points, spin-polarised): 11 s on 16 vCPUs (Intel Xeon).", "r²SCAN+rVV10 single point (23 atoms, 10 k-points): 20 s on 4 vCPUs (Intel Xeon).", "r²SCAN+rVV10 relaxation, 2 runs (23 atoms): 22 s (80 k-points, 2 steps) and 33 s (20 k-points, 9 steps) on 16 vCPUs (Intel Xeon).", "r²SCAN+rVV10 single point with band energies, 3 runs (23 atoms, 20 k-points): from 14 s (bands at 11 k-points) to 28 s (bands at 64 k-points) on 16 vCPUs (Intel Xeon), summing to 66 s.", "r²SCAN+rVV10+SOC single point with band energies, 2 runs (23 atoms, 10 k-points): 26 s (bands at 11 k-points) and 53 s (with a search for the band edges over many further k-points) on 16 vCPUs (Intel Xeon).", "Together these used 58 vCPU-minutes."]}}